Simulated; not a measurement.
{"formula": "YMg2Pt9", "space_group": "R-3m", "property": "optical response and colour of a metal", "method": {"name": "r²SCAN", "program": "dft", "known_error": "In our tests on 21 metals, its reflectance near 633 nm missed the measured one by 4 percentage points in the median, but by 19 to 28 in copper, TiN and AuAl₂, and in an earlier test by 38 in VN."}, "notes": ["The spectrum is that of independent particles, without local fields or spin–orbit coupling. The free electrons' damping isn't calculated, but taken as 0.1 eV. The transitions between bands are smeared by 0.1 eV, and their lifetimes, which would smooth peaks and dips, are left out.", "A reflectance is a flat surface's at normal incidence, and the colour is that of its mirror reflection in daylight. They and ε are means over polarisations. The film is free-standing and has that mean ε, and the sunlight is AM1.5G. The sphere is far smaller than the wavelength, and a value for a range is a mean over photon energy.", "The lowest plasmon is taken as the first energy at which ε₁ rises through zero with an ε₂ under 2, or under 5 if that zero is sharp."], "caution": "The crystal's structure or ground state is in some doubt; see the notes after the results.", "structure": {"cell": {"a": 5.281, "c": 26.176}, "sites": [["Y", "3a", 0, 0, 0], ["Mg", "6c", 0, 0, 0.1443], ["Pt", "3b", 0, 0, 0.5], ["Pt", "6c", 0, 0, 0.3333], ["Pt", "18h", 0.1644, 0.8356, 0.2469]], "relaxed_in": "r²SCAN", "starting_structure": "a guess, made by putting other elements into a known structure and scaling its cell"}, "values": {"unscreened_plasma_energy_of_free_electrons_eV": 3.8, "least_unscreened_plasma_energy_over_polarisations_eV": 2.61, "polarisation_of_plasmon_and_onset": "across c", "lowest_plasmon_eV": null, "interband_onset_eV": null, "reflectance_percent": {"450 nm": 59, "550 nm": 65, "633 nm": 66, "650 nm": 66}, "permittivity_at_633_nm": {"ε1": -12, "ε2": 25}, "interband_ε2": {"0.5 eV": 76, "0.75 eV": 78, "1 eV": 63, "1.25 eV": 40, "1.5 eV": 33, "2 eV": 23, "3 eV": 12, "5 eV": 6.2}, "plasmonic_quality_−ε1/ε2_at_633_nm": 0.48, "colour_CIELAB": {"L*": 84, "a*": 0, "b*": 5, "C*": 5}, "sunlight_absorbed_by_an_opaque_piece_percent": 33, "daylight_through_a_10_nm_film_percent": 21, "width_of_hyperbolic_range_eV": 0.0, "absorption_of_a_small_sphere_in_water_um2_per_um3": {"400 to 700 nm": 16, "700 to 1350 nm": 3.9}, "mean_interband_ε2_from_800_to_2500_nm": 57}, "ground_state": {"method": "r²SCAN", "program": "dft", "energy_above_hull_meV_per_atom": 102, "magnetic_order": "none"}, "notes_on_the_results": {"notes": ["The free electrons' plasma energy is 3.80 eV (4.3 across c and 2.6 along c). The plasmon is given for light polarised across c, where the crystal conducts best. That polarisation's ε₁ first rises through zero at 6.83 eV, but with an ε₂ of 4.2 that is too damped to count as a plasmon. With such a loss a zero counts only if its width is under a fifth of its energy, and this one's width is 4.93 eV. That polarisation has no plasmon up to 24 eV.", "For light polarised across c, the ε₂ of the transitions between bands is already over 1 at 0.3 eV, the lowest energy that is looked at, so no onset is given.", "At 633 nm, by axis, ε is −6.4 + 24i across c and −23 + 27i along c. Depending on the polarisation, it reflects 62% across c and 76% along c, a contrast of 14 points.", "The absorption of a small sphere of it in water has no strong, clear peak between 0.5 and 5 eV, but rises to 82 μm² per μm³ by 5 eV. The sphere's plasmon needs ε₁ near −3.5 and a small ε₂.", "From 0.32 eV to 1.00 eV, ε₁ is negative for one polarisation and positive for another, and that is the widest of several such stretches. But to count as hyperbolic it has to be larger in size than ε₂ in both, and no such range is 0.05 eV wide. Within that stretch it comes nearest at 0.53 eV, where ε is −60 + 87i across c and 51 + 73i along c.", "The remaining notes are on the crystal's structure and ground state.", "Another structure of this formula, one from Alexandria in space group P4/mmm, lies 91 meV per atom below the crystal."]}, "run_times": {"this_property": ["r²SCAN single point with independent-particle optics (12 atoms, 256 k-points, 211 bands, k·p interpolation between the k-points): 2.5 min on 4 vCPUs (Intel Xeon)."]}}